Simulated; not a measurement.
{"formula": "C10H17N3O6", "space_group": "P-1", "property": "electric field gradients and quadrupole couplings", "method": {"name": "r²SCAN+rVV10", "program": "dft", "known_error": "In our tests on 74 crystals, 83 quadrupole couplings of various elements lay typically 10% from the measured ones, and within 25% four times in five, though small ones can be far off."}, "notes": ["The gradients are for atoms at rest. Vzz is the tensor's principal value of largest size. A coupling is the size of eQVzz/h, for the isotope's tabulated quadrupole moment Q (Stone, IAEA, INDC(NDS)-0833, 2021). A site's number counts its element's sites in the structure's order.", "Our tests had no ²H, and no ¹⁴N in a molecule. Where water or a CH₃, NH₃ or NH₄ group turns, a measured coupling is an average, and can be far smaller."], "caution": "Some of these results are doubtful; see the notes after them.", "structure": {"cell": {"a": 6.508, "b": 9.554, "c": 11.487, "alpha": 105.16, "beta": 105.94, "gamma": 102.13}, "sites": [["C", "2i", 0.0819, 0.2281, 0.4193], ["C", "2i", 0.1937, 0.4088, 0.9277], ["C", "2i", 0.217, 0.315, 0.0084], ["C", "2i", 0.2195, 0.8689, 0.7896], ["C", "2i", 0.2504, 0.6861, 0.6058], ["C", "2i", 0.2547, 0.5678, 0.9791], ["C", "2i", 0.278, 0.9452, 0.6118], ["C", "2i", 0.2988, 0.3992, 0.1433], ["C", "2i", 0.3336, 0.644, 0.1096], ["C", "2i", 0.3508, 0.5544, 0.1887], ["H", "2i", 0.1146, 0.257, 0.5222], ["H", "2i", 0.1422, 0.1335, 0.3832], ["H", "2i", 0.1605, 0.3267, 0.3987], ["H", "2i", 0.1103, 0.9594, 0.1361], ["H", "2i", 0.1208, 0.7793, 0.812], ["H", "2i", 0.185, 0.598, 0.6414], ["H", "2i", 0.1747, 0.9727, 0.8188], ["H", "2i", 0.2166, 0.0868, 0.0935], ["H", "2i", 0.1942, 0.645, 0.5013], ["H", "2i", 0.2375, 0.6302, 0.9128], ["H", "2i", 0.2136, 0.0398, 0.6406], ["H", "2i", 0.2407, 0.9051, 0.5082], ["H", "2i", 0.3147, 0.3356, 0.2088], ["H", "2i", 0.3988, 0.8907, 0.8353], ["H", "2i", 0.3787, 0.7666, 0.1493], ["H", "2i", 0.4326, 0.7266, 0.646], ["H", "2i", 0.4573, 0.9773, 0.6635], ["O", "2i", 0.0564, 0.2025, 0.7399], ["O", "2i", 0.0675, 0.4252, 0.7254], ["O", "2i", 0.1701, 0.1718, 0.9701], ["O", "2i", 0.2452, 0.0451, 0.1639], ["O", "2i", 0.4595, 0.5515, 0.3973], ["O", "2i", 0.4499, 0.7658, 0.37], ["N", "2i", 0.102, 0.3414, 0.791], ["N", "2i", 0.1658, 0.8176, 0.6472], ["N", "2i", 0.4255, 0.6291, 0.3285]], "relaxed_in": "r²SCAN+rVV10", "starting_structure": "a measured one from the Crystallography Open Database"}, "values": {"sites": {"C1": {"Vzz_1e21_V_per_m2": 4.01, "asymmetry": 0.04}, "C2": {"Vzz_1e21_V_per_m2": 2.73, "asymmetry": 0.66}, "C3": {"Vzz_1e21_V_per_m2": 3.09, "asymmetry": 0.4}, "C4": {"Vzz_1e21_V_per_m2": 4.25, "asymmetry": 0.19}, "C5": {"Vzz_1e21_V_per_m2": 4.12, "asymmetry": 0.01}, "C6": {"Vzz_1e21_V_per_m2": 3.21, "asymmetry": 0.29}, "C7": {"Vzz_1e21_V_per_m2": 4.26, "asymmetry": 0.04}, "C8": {"Vzz_1e21_V_per_m2": 2.32, "asymmetry": 0.11}, "C9": {"Vzz_1e21_V_per_m2": 1.93, "asymmetry": 0.51}, "C10": {"Vzz_1e21_V_per_m2": -3.44, "asymmetry": 0.46}, "H1": {"Vzz_1e21_V_per_m2": 2.71, "asymmetry": 0.09, "isotope": "2H", "quadrupole_coupling_size_MHz": 0.187, "highest_NQR_line_MHz": 0.145}, "H2": {"Vzz_1e21_V_per_m2": 2.72, "asymmetry": 0.09, "isotope": "2H", "quadrupole_coupling_size_MHz": 0.188, "highest_NQR_line_MHz": 0.145}, "H3": {"Vzz_1e21_V_per_m2": 2.72, "asymmetry": 0.08, "isotope": "2H", "quadrupole_coupling_size_MHz": 0.188, "highest_NQR_line_MHz": 0.144}, "H4": {"Vzz_1e21_V_per_m2": 3.73, "asymmetry": 0.1, "isotope": "2H", "quadrupole_coupling_size_MHz": 0.258, "highest_NQR_line_MHz": 0.2}, "H5": {"Vzz_1e21_V_per_m2": 2.77, "asymmetry": 0.09, "isotope": "2H", "quadrupole_coupling_size_MHz": 0.191, "highest_NQR_line_MHz": 0.148}, "H6": {"Vzz_1e21_V_per_m2": 2.69, "asymmetry": 0.08, "isotope": "2H", "quadrupole_coupling_size_MHz": 0.186, "highest_NQR_line_MHz": 0.143}, "H7": {"Vzz_1e21_V_per_m2": 2.6, "asymmetry": 0.09, "isotope": "2H", "quadrupole_coupling_size_MHz": 0.18, "highest_NQR_line_MHz": 0.139}, "H8": {"Vzz_1e21_V_per_m2": 3.36, "asymmetry": 0.14, "isotope": "2H", "quadrupole_coupling_size_MHz": 0.232, "highest_NQR_line_MHz": 0.182}, "H9": {"Vzz_1e21_V_per_m2": 2.72, "asymmetry": 0.08, "isotope": "2H", "quadrupole_coupling_size_MHz": 0.188, "highest_NQR_line_MHz": 0.145}, "H10": {"Vzz_1e21_V_per_m2": 2.94, "asymmetry": 0.04, "isotope": "2H", "quadrupole_coupling_size_MHz": 0.203, "highest_NQR_line_MHz": 0.154}, "H11": {"Vzz_1e21_V_per_m2": 2.7, "asymmetry": 0.09, "isotope": "2H", "quadrupole_coupling_size_MHz": 0.187, "highest_NQR_line_MHz": 0.144}, "H12": {"Vzz_1e21_V_per_m2": 2.69, "asymmetry": 0.1, "isotope": "2H", "quadrupole_coupling_size_MHz": 0.186, "highest_NQR_line_MHz": 0.144}, "H13": {"Vzz_1e21_V_per_m2": 2.88, "asymmetry": 0.05, "isotope": "2H", "quadrupole_coupling_size_MHz": 0.199, "highest_NQR_line_MHz": 0.152}, "H14": {"Vzz_1e21_V_per_m2": 2.65, "asymmetry": 0.08, "isotope": "2H", "quadrupole_coupling_size_MHz": 0.183, "highest_NQR_line_MHz": 0.141}, "H15": {"Vzz_1e21_V_per_m2": 2.89, "asymmetry": 0.07, "isotope": "2H", "quadrupole_coupling_size_MHz": 0.2, "highest_NQR_line_MHz": 0.153}, "H16": {"Vzz_1e21_V_per_m2": 2.73, "asymmetry": 0.07, "isotope": "2H", "quadrupole_coupling_size_MHz": 0.189, "highest_NQR_line_MHz": 0.145}, "H17": {"Vzz_1e21_V_per_m2": 2.67, "asymmetry": 0.07, "isotope": "2H", "quadrupole_coupling_size_MHz": 0.185, "highest_NQR_line_MHz": 0.142}, "O1": {"Vzz_1e21_V_per_m2": -22.6, "asymmetry": 0.71, "isotope": "17O", "quadrupole_coupling_size_MHz": 14.0, "highest_NQR_line_MHz": 3.88}, "O2": {"Vzz_1e21_V_per_m2": -20.8, "asymmetry": 0.92, "isotope": "17O", "quadrupole_coupling_size_MHz": 12.9, "highest_NQR_line_MHz": 3.45}, "O3": {"Vzz_1e21_V_per_m2": -14.7, "asymmetry": 0.55, "isotope": "17O", "quadrupole_coupling_size_MHz": 9.11, "highest_NQR_line_MHz": 2.59}, "O4": {"Vzz_1e21_V_per_m2": -13.4, "asymmetry": 0.83, "isotope": "17O", "quadrupole_coupling_size_MHz": 8.32, "highest_NQR_line_MHz": 2.26}, "O5": {"Vzz_1e21_V_per_m2": -22.4, "asymmetry": 0.63, "isotope": "17O", "quadrupole_coupling_size_MHz": 13.8, "highest_NQR_line_MHz": 3.89}, "O6": {"Vzz_1e21_V_per_m2": -22.5, "asymmetry": 0.62, "isotope": "17O", "quadrupole_coupling_size_MHz": 13.9, "highest_NQR_line_MHz": 3.93}, "N1": {"Vzz_1e21_V_per_m2": -2.17, "asymmetry": 0.6, "Vzz_axis": "at 58° to its shortest bond (to O)", "isotope": "14N", "quadrupole_coupling_size_MHz": 1.07, "highest_NQR_line_MHz": 0.964}, "N2": {"Vzz_1e21_V_per_m2": -0.19, "asymmetry": 0.63, "Vzz_axis": "at 13° to its shortest bond (to C)", "isotope": "14N", "quadrupole_coupling_size_MHz": 0.094, "highest_NQR_line_MHz": 0.085}, "N3": {"Vzz_1e21_V_per_m2": -2.65, "asymmetry": 0.08, "Vzz_axis": "at 61° to its shortest bond (to O)", "isotope": "14N", "quadrupole_coupling_size_MHz": 1.31, "highest_NQR_line_MHz": 1.01}}}, "ground_state": {"method": "r²SCAN+rVV10", "program": "dft", "energy_above_hull_meV_per_atom": 366, "magnetic_order": "none"}, "notes_on_the_results": {"notes": ["By Löwdin's projections, N1's p orbital along the axis of Vzz holds 1.12 electrons, and the two across it 1.07 each on average; N2's p orbital along the axis of Vzz holds 1.23 electrons, and the two across it 1.22 each on average; N3's p orbital along the axis of Vzz holds 1.13 electrons, and the two across it 1.05 each on average. These counts move charge from anions to cations, so they compare only between sites with like neighbours, and to about 0.03 electron. In our tests an imbalance of under 0.2 electron followed the gradient poorly.", "Where the asymmetry is near 1, Vzz's sign and axis say little.", "The remaining notes are on the crystal's structure and ground state.", "Its volume ends 8% smaller than in the measured structure from which it began. The calculation leaves out thermal and zero-point expansion.", "In our tests on crystals of molecules, so narrow a gap in r²SCAN+rVV10 was typically 25 to 40% narrower than HSE06's, which may itself be too narrow."]}, "run_times": {"this_property": ["r²SCAN+rVV10 single point with electric field gradients (72 atoms, 72 k-points): 32 s on 16 vCPUs (Intel Xeon).", "r²SCAN+rVV10 single point (72 atoms, 72 k-points): 1.7 min on 16 vCPUs (Intel Xeon).", "Together these used 36 vCPU-minutes."]}}